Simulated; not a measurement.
{"formula": "CdZn7Se8", "space_group": "F-43m", "property": "point defect", "of": {"defect": "Cd on Zn's site", "site": ["Zn", "4b", 0.5, 0.5, 0.5]}, "method": {"name": "HSE06 supercell at one k-point, with the atoms held where r²SCAN left them after a search in PBEsol, and corrected for its size", "program": "VASP 6.6.1, with our DFT code for the band gap and the permittivities, and pydefect 0.10.1 for the correction", "known_error": "This sort of defect wasn't checked systematically, but donors' levels deeper than 0.1 eV were 0.3 eV from measured ones on average, and anion vacancies' 0.5 eV."}, "notes": ["VASP then ran HSE06 on one of the defect's structures and on the perfect cell, with the atoms held. Those are the states that were stable in r²SCAN or might become so, and the hybrid hasn't tested any other charge. The valence-band top is the perfect cell's highest level, moved by r²SCAN's step from its k-point to the true top, and the gap of 2.2 eV is HSE06's by our DFT code.", "An electron that might trap itself beside it wasn't sought. Only the nearest neighbours are listed, so longer bonds may be left out.", "The remaining notes are on the crystal's structure and ground state.", "The gap in r²SCAN is typically 20 to 30% too narrow, by our tests."], "values": {"host_band_gap_eV": 2.21, "stable_charges": [0], "transition_levels": []}, "structure": {"cell": {"a": 11.452}, "sites": [["Cd", "4a", 0, 0, 0], ["Zn", "4b", 0.5, 0.5, 0.5], ["Zn", "24g", 0.0007, 0.25, 0.25], ["Se", "16e", 0.3749, 0.3749, 0.3749], ["Se", "16e", 0.8692, 0.8692, 0.8692]], "relaxed_in": "r²SCAN", "starting_structure": "an ordered model of a disordered alloy, made by putting other elements into a structure from the Materials Project or the Crystallography Open Database and relaxing it with the learned potential PET-OMat"}, "ground_state": {"method": "r²SCAN", "program": "our DFT code", "energy_above_hull_meV_per_atom": 12, "magnetic_order": "none"}, "notes_on_the_results": {"notes": ["Charges from +2 to −2 were calculated, in a supercell of 64 atoms whose images lie 11.5 Å apart. There, at one mean-value k-point, away from Γ, VASP relaxed 16 defect structures with PBEsol, and then, with r²SCAN, the best at each charge that the defect held. A relaxation stops, often at its first step in the second functional, once it is predicted to gain under 4 meV more in the first or 8 meV in the second, and that gain is counted. One that runs out of steps may have up to 50 meV left. The size correction (after Kumagai and Oba) uses a static permittivity of 9.6. Of two sites it is on the one that is lowest at a charge of 0, by 0.08 eV in PBEsol. Its other charges were started only there, and on another site its levels may differ.", "The defect is neutral at every Fermi level, with no level found in the gap. No positive state was found to be stable in the gap. No negative state was found to be stable in the gap.", "Counting from the valence-band top, the study from r²SCAN's energies, in the same gap, has no level in the gap.", "At a charge of 0, it has 4 Se at 2.63 Å, where Zn had 4 Se at 2.48 Å."]}, "run_times": {"this_property": ["Our DFT code, r²SCAN single point (16 atoms, 3×3×3 k-mesh): 6 s on 4 vCPUs (AMD EPYC).", "Our DFT code, HSE06 single point (16 atoms, 3×3×3 k-mesh): 28 s on 16 vCPUs (AMD EPYC).", "Our DFT code, r²SCAN single point with band energies (16 atoms, 4×4×4 k-mesh, bands at 4 k-points): 8 s on 4 vCPUs (AMD EPYC).", "Our DFT code, r²SCAN DFPT Γ-point phonons, permittivity and Born charges with their ground state (16 atoms, 4×4×4 k-mesh, 4×4×4 k-mesh for the density and further k-points of its own for the field's response): 78 s on 16 vCPUs (AMD EPYC).", "pydefect, finite-size charge corrections, 14 runs: 2 to 3 s each on 4 vCPUs (AMD EPYC), summing to 36 s.", "Its runs, timed or not, include those on the perfect crystal, and the semilocal search for the defect's structures."]}}